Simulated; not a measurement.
{"formula": "SrNi6P2", "space_group": "Cmmm", "property": "Bader charges", "method": {"name": "r²SCAN, with Bader's analysis of the density", "program": "our DFT code", "known_error": "In our tests on over 100 crystals, our DFT code's and VASP's mean charges of an element differed by 0.01 e in the median, and by about 0.3 e at most, in perchlorates, where our DFT code's match a calculation with all the electrons."}, "notes": ["A Bader charge is not an oxidation state: in a salt it's usually smaller, and in an alloy it also counts how the atoms share the space.", "Our own script averages the atoms' charges, and gives any maximum of the density on a bond between two like atoms of a non-metal or metalloid to those atoms.", "Electrons between the atoms, as in an electride, count as an atom's unless the density has a maximum there.", "The remaining notes are on the crystal's structure and ground state.", "r²SCAN can give a metal moments that are too large, or that the real one lacks, and can choose the wrong order."], "structure": {"cell": {"a": 5.284, "b": 5.641, "c": 8.478}, "sites": [["Sr", "2a", 0, 0, 0], ["Ni", "2c", 0.5, 0, 0.5], ["Ni", "2d", 0, 0, 0.5], ["Ni", "8m", 0.25, 0.25, 0.3229], ["P", "4l", 0, 0.5, 0.2057]], "relaxed_in": "r²SCAN", "starting_structure": "a calculated one from the Alexandria database"}, "values": {"mean_charges_e": {"Sr": 1.44, "Ni": 0.01, "P": -0.75}, "mean_basin_volumes_Å3": {"Sr": 18.1, "Ni": 11.6, "P": 19.4}}, "ground_state": {"method": "r²SCAN", "program": "our DFT code", "energy_above_hull_meV_per_atom": 91, "magnetic_order": "ferromagnetic"}, "notes_on_the_results": {"notes": ["The remaining notes are on the crystal's structure and ground state.", "The crystal's relaxation began in space group P4/mmm with 9 atoms in the primitive cell, and didn't keep that symmetry."]}, "run_times": {"this_property": ["Our DFT code, r²SCAN single point with Bader charges (36 atoms, 256 k-points, spin-polarised): 6.5 min on 16 vCPUs (AMD EPYC)."]}}